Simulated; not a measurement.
{"formula": "Cd12Ge17B8O58", "space_group": "P-4", "property": "relaxed structure and ground state", "method": {"name": "r²SCAN", "program": "dft", "in_general": "The crystal is relaxed with density functional theory in a plane-wave PAW code, using r²SCAN, a meta-GGA functional, with spin. DFT starts from a learned potential's guess (PET-MAD or PET-OMat) where that lies near the starting structure, and from the starting structure too where the guess goes far. A few collinear magnetic orders are tried wherever a moment survives, and the relaxation keeps the starting symmetry unless such an order lowers it. All this is at 0 K, for perfectly ordered crystals, without zero-point energy, spin–orbit coupling, a Hubbard U or long-range dispersion forces."}, "values": {"volume_Å3_per_atom": 11.1, "density_g_per_cm3": 5.67, "formation_energy_eV_per_atom": -1.886, "cohesive_energy_eV_per_atom": 4.97, "band_gap_eV": 2.7, "least_direct_gap_eV": 2.89, "magnetic_order": "none"}, "structure": {"cell": {"a": 14.967, "c": 4.707}, "sites": [["Cd", "4h", 0.0108, 0.3244, 0.4862], ["Cd", "4h", 0.1067, 0.8536, 0.4889], ["Cd", "4h", 0.2459, 0.6387, 0.4981], ["Ge", "1a", 0, 0, 0], ["Ge", "4h", 0.1042, 0.514, 0.9999], ["Ge", "4h", 0.1916, 0.2832, 0.0001], ["Ge", "4h", 0.2166, 0.4228, 0.4982], ["Ge", "4h", 0.3553, 0.463, 0.9926], ["B", "4h", 0.0272, 0.185, 0.9605], ["B", "4h", 0.1185, 0.708, 0.9735], ["O", "2g", 0, 0.5, 0.1769], ["O", "4h", 0.0219, 0.0952, 0.7983], ["O", "4h", 0.0343, 0.1784, 0.2562], ["O", "4h", 0.0506, 0.7666, 0.848], ["O", "4h", 0.1019, 0.6183, 0.8302], ["O", "4h", 0.1066, 0.2278, 0.8145], ["O", "4h", 0.1128, 0.433, 0.731], ["O", "4h", 0.1216, 0.7068, 0.273], ["O", "4h", 0.1429, 0.3493, 0.2668], ["O", "4h", 0.1859, 0.52, 0.2682], ["O", "4h", 0.2053, 0.7382, 0.835], ["O", "4h", 0.2568, 0.3291, 0.7271], ["O", "4h", 0.2813, 0.5033, 0.7277], ["O", "4h", 0.3127, 0.3943, 0.2622], ["O", "4h", 0.3993, 0.5585, 0.1639]], "relaxed_in": "r²SCAN", "starting_structure": "a measured one from the Crystallography Open Database", "before_relaxation": {"space_group": "P-4", "cell": {"a": 14.928, "c": 4.697}, "sites": [["Cd", "4h", 0.0108, 0.3253, 0.4838], ["Cd", "4h", 0.1064, 0.8537, 0.4898], ["Cd", "4h", 0.2461, 0.6383, 0.4972], ["Ge", "1a", 0, 0, 0], ["Ge", "4h", 0.1045, 0.5136, 0.9999], ["Ge", "4h", 0.192, 0.2827, 0.0009], ["Ge", "4h", 0.2168, 0.4223, 0.4981], ["Ge", "4h", 0.3553, 0.4624, 0.9927], ["B", "4h", 0.0276, 0.1849, 0.9626], ["B", "4h", 0.118, 0.7074, 0.9736], ["O", "2g", 0, 0.5, 0.1767], ["O", "4h", 0.0213, 0.0948, 0.7983], ["O", "4h", 0.0342, 0.1784, 0.2575], ["O", "4h", 0.0495, 0.7655, 0.8474], ["O", "4h", 0.1024, 0.6172, 0.8295], ["O", "4h", 0.1074, 0.2267, 0.8151], ["O", "4h", 0.1132, 0.4326, 0.7297], ["O", "4h", 0.1213, 0.706, 0.2741], ["O", "4h", 0.1432, 0.3491, 0.2665], ["O", "4h", 0.1862, 0.5193, 0.2697], ["O", "4h", 0.2052, 0.7373, 0.8346], ["O", "4h", 0.257, 0.3288, 0.7271], ["O", "4h", 0.2814, 0.5031, 0.7265], ["O", "4h", 0.3128, 0.394, 0.2634], ["O", "4h", 0.3988, 0.5584, 0.1622]]}}, "measured": ["The calculation began from the structure of COD 4326212 (Xu et al., Inorganic Chemistry, 2011, doi:10.1021/ic2008254)."], "notes_on_the_results": {"notes": ["Relaxed Cd₁₂Ge₁₇B₈O₅₈: space group P-4, 95 atoms in the primitive cell, 11.10 Å³ per atom, 5.67 g/cm³", "Neighbours: Cd1 and Cd3 have 7 O at 2.26 to 2.68 Å [1 more O at 3.01 to 3.03 Å]. Cd2 has 8 O at 2.29 to 2.80 Å. Ge1, Ge2, Ge3 and Ge5 have 4 O at 1.74 to 1.78 Å [GeO₄ tetrahedron, angles 103 to 122°]. Ge4 has 6 O at 1.87 to 1.91 Å [GeO₆ octahedron, angles 84 to 95°]. B1 and B2 have 4 O at 1.40 to 1.55 Å. O1 and O15 have 2 Ge at 1.77 to 1.78 Å (124 to 127° apart). O2, O5 and O6 have 1 B at 1.52 to 1.55 Å, 1 Ge at 1.74 to 1.75 Å (B–O–Ge 117 to 125°) and 2 Cd at 2.31 to 2.68 Å. O3 and O8 have 1 B at 1.40 to 1.41 Å and 3 Cd at 2.27 to 2.46 Å. O4 has 2 B at 1.47 Å (134° apart) and 2 Cd at 2.29 and 2.37 Å. O7, O9, O10, O12 and O13 have 2 Ge at 1.75 to 1.91 Å (120 to 123° apart) and 1 Cd at 2.26 to 2.51 Å. O11 has 1 B at 1.52 Å, 1 Ge at 1.75 Å (B–O–Ge 124°) and 2 Cd at 2.26 and 2.80 Å. O14 has 2 Ge at 1.75 and 1.87 Å (125° apart) and 1 Cd at 2.59 Å. The shortest Cd–B distance is 3.01 Å, Ge–Ge 3.15 Å, Cd–Cd 3.19 Å and Cd–Ge 3.26 Å.", "Formation energy: −1.886 eV per atom, from hcp Cd (space group P6_3/mmc), Ge (space group Fd-3m), α-rhombohedral B (space group R-3m) and O₂ molecules.", "Magnetism: no moments survive from a start with parallel spins.", "Band gap (r²SCAN): 2.70 eV, indirect, from R to Γ. The least direct gap is 2.89 eV, at Γ."]}, "run_times": {"this_calculation": ["The learned potential PET-MAD, first guess at the structure, which DFT may not use (95 atoms): 30 s on 4 vCPUs (Intel Xeon).", "r²SCAN single point, 2 runs (95 atoms): 49 s (12 k-points, spin-polarised) and 98 s (40 k-points) on 16 vCPUs (AMD EPYC).", "r²SCAN relaxation (95 atoms, 12 k-points, 6 steps): 2.6 min on 16 vCPUs (Intel Xeon).", "r²SCAN single point with band energies, 3 runs (95 atoms, 12 k-points): from 49 s (bands at 9 k-points) to 2.7 min (bands at 54 k-points) on 16 vCPUs, summing to 5.0 min.", "Together these used 2.7 vCPU-hours."]}}